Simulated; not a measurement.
{"formula": "Ag2BeGeS4", "space_group": "I-4", "property": "point defect", "of": {"defect": "Sr on Ag's site", "site": ["Ag", "2c", 0, 0.5, 0.25]}, "method": {"name": "HSE06 supercell at one k-point, with the atoms held where r²SCAN left them after a search in PBEsol, and corrected for its size", "program": "VASP 6.6.1, with our DFT code for the band gap and the permittivities, and pydefect 0.10.1 for the correction", "known_error": "Twenty donors' levels were 0.13 eV from measured ones on average, but the eight deeper than 0.1 eV were 0.3 off and the worst 1.2."}, "notes": ["This Sr has its usual valence at a charge of +1, so at −1 the last electrons may be trapped on the host's atoms beside it. Only the nearest neighbours are listed, so longer bonds may be left out.", "The remaining notes are on the crystal's structure and ground state.", "r²SCAN puts Cu's and Ag's filled d levels too high, so such a compound's gap is typically 0.6 to 1.1 eV too narrow, and can close."], "caution": "Some of these results are doubtful; see the notes after them.", "structure": {"cell": {"a": 5.67, "c": 9.837}, "sites": [["Ag", "2a", 0, 0, 0], ["Ag", "2c", 0, 0.5, 0.25], ["Be", "2b", 0, 0, 0.5], ["Ge", "2d", 0, 0.5, 0.75], ["S", "8g", 0.194, 0.2426, 0.6193]], "relaxed_in": "r²SCAN", "starting_structure": "a calculated one, made by putting other elements into a structure from the Materials Project or the Crystallography Open Database and relaxing it with the learned potential PET-OMat"}, "values": {"host_band_gap_eV": 2.66, "stable_charges": null, "transition_levels": [{"charges": "+1/-1", "above_valence_band_eV": null, "below_conduction_band_eV": null}]}, "ground_state": {"method": "r²SCAN", "program": "our DFT code", "energy_above_hull_meV_per_atom": 0, "magnetic_order": "none"}, "notes_on_the_results": {"notes": ["Charges from +1 to −1 were calculated, in a supercell of 48 atoms whose images lie 10.2 Å apart. There, at one mean-value k-point, away from Γ, VASP relaxed ten defect structures with PBEsol, and then, with r²SCAN, the best at each charge that the defect held. A relaxation stops, often at its first step in the second functional, once it is predicted to gain under 4 meV more in the first or 8 meV in the second, and that gain is counted. One that runs out of steps may have up to 50 meV left. The size correction (after Kumagai and Oba) uses a static permittivity of 8.9 to 9.1 by axis. Of two sites it is on the one that is lowest at a charge of +1, by 0.18 eV in PBEsol. Its other charges were started only there, and on another site its levels may differ.", "VASP then ran HSE06 on four of the defect's structures and on the perfect cell, with the atoms held. Those are the states that were stable in r²SCAN or might become so, and the hybrid hasn't tested any other charge. The valence-band top is the perfect cell's highest level, moved by r²SCAN's step from its k-point to the true top, and the gap of 2.7 eV is HSE06's by our DFT code.", "As the Fermi level rises through the gap, the defect's charge seems to go from +1 to −1. (+1/−1) isn't settled: at a charge of 0, the study in r²SCAN, with self-interaction taken out, traps its electron, and the hybrid binds it less than that study does, and by under 0.6 eV if at all, on a structure from that study. Whatever that state's energy, the charges +1 and −1 cross 2.24 eV above the valence-band top and 0.41 eV below the conduction-band bottom, so the donor level is at least that deep. The charge of −1 may not be stable at all, since the state at a charge of 0 may lie lower.", "Counting from the valence-band top, the study from r²SCAN's energies, in the same gap, has (+1/−1) at 2.15 eV.", "At a charge of +1, it has 4 S at 2.82 Å, where Ag had 4 S at 2.56 Å. At a charge of −1, it has 6 S at 2.78 to 3.08 Å and 1 Be at 3.36 Å, where Ag had 4 S at 2.56 Å, and lies 0.7 Å off the site, and one S atom has moved 0.9 Å towards the defect's site.", "At a charge of −1 at least one starting structure didn't settle, or rearranged the whole cell, and is left out.", "These further numbers aren't settled. A state at a charge of 0 isn't counted, since a carrier is bound less than in r²SCAN with its self-interaction taken out. If it is counted, then by HSE06's own states, at +1, 0 and −1, the metastable (+1/0) lies 0.18 eV below the conduction-band bottom.", "HSE06 often makes so wide a gap too narrow, by a few tenths of an eV or, in the widest, by over 2 eV, so levels may lie further from one edge or both than is given, and one just inside the true gap may be missed."]}, "run_times": {"this_property": ["Our DFT code, r²SCAN single point (8 atoms, 4×4×4 k-mesh): 5 s on 4 vCPUs (AMD EPYC).", "Our DFT code, HSE06 single point with band energies (8 atoms, 4×4×4 k-mesh, bands at 2 k-points): 28 s on 16 vCPUs (AMD EPYC).", "Our DFT code, r²SCAN single point with band energies (8 atoms, 5×5×5 k-mesh, bands at 4 k-points): 7 s on 4 vCPUs (AMD EPYC).", "Our DFT code, r²SCAN DFPT Γ-point phonons, permittivity and Born charges with their ground state (8 atoms, 5×5×5 k-mesh, further k-points of its own for the field's response): 27 s on 16 vCPUs (AMD EPYC).", "pydefect, finite-size charge corrections, 19 runs: 2 to 3 s each on 4 vCPUs, summing to 44 s.", "Its runs, timed or not, include those on the perfect crystal, and the semilocal search for the defect's structures."]}}